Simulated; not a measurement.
{"formula": "Tl3Cu3Ta2S8", "space_group": "C2", "property": "point defect", "of": {"defect": "Tl on Cu's site", "site": ["Cu", "4c", 0.1263, 0.2452, 0.6808]}, "method": {"name": "HSE06 supercell at one k-point, with the atoms held where r²SCAN+rVV10 left them after a search in PBEsol, and corrected for its size", "program": "VASP 6.6.1, with our DFT code for the band gap and the permittivities, and pydefect 0.10.1 for the correction"}, "notes": ["Charges from +2 to 0 were calculated, in a supercell of 64 atoms whose images lie 11.7 Å apart. There, at one mean-value k-point, away from Γ, VASP relaxed 13 defect structures with PBEsol, and then, with r²SCAN+rVV10, the best at each charge that the defect held. A relaxation stops, often at its first step in the second functional, once it is predicted to gain under 4 meV more in the first or 8 meV in the second, and that gain is counted. One that runs out of steps may have up to 50 meV left. The size correction (after Kumagai and Oba) uses a static permittivity of 13.4 to 18.8 by axis. Of two sites it is on the one that is lowest at a charge of +2, by 0.00 eV in PBEsol. Its other charges were started only there, and on another site its levels may differ.", "Only the nearest neighbours are listed, so longer bonds may be left out.", "In such a compound of Tl, HSE06's gap may be too wide as well as too narrow, and the levels' depths err with it.", "The remaining notes are on the crystal's structure and ground state.", "r²SCAN+rVV10 puts Cu's and Ag's filled d levels too high, so such a compound's gap is typically 0.6 to 1.1 eV too narrow, and can close.", "With spin–orbit coupling a gap in r²SCAN+rVV10 is usually too narrow, so it needn't be nearer the real one than the gap without."], "caution": "Some of these results are doubtful; see the notes after them.", "structure": {"cell": {"a": 19.234, "b": 5.514, "c": 7.237, "beta": 96.31}, "sites": [["Tl", "2a", 0, 0, 0], ["Tl", "4c", 0.1785, 0.5091, 0.2071], ["Cu", "2b", 0, 0.747, 0.5], ["Cu", "4c", 0.1263, 0.2452, 0.6808], ["Ta", "4c", 0.1317, 0.7449, 0.6911], ["S", "4c", 0.0383, 0.5094, 0.7564], ["S", "4c", 0.0945, 0.9798, 0.436], ["S", "4c", 0.1663, 1.0016, 0.9319], ["S", "4c", 0.2191, 0.4918, 0.6293]], "relaxed_in": "r²SCAN+rVV10", "starting_structure": "a calculated one from the Materials Project"}, "values": {"host_band_gap_eV": 2.62, "stable_charges": null, "transition_levels": [{"charges": "+2/0", "above_valence_band_eV": null, "below_conduction_band_eV": null}]}, "ground_state": {"method": "r²SCAN+rVV10", "program": "our DFT code", "energy_above_hull_meV_per_atom": 0, "magnetic_order": "none"}, "notes_on_the_results": {"notes": ["VASP then ran HSE06 on two of the defect's structures and on the perfect cell, with the atoms held. Those are the states that were stable in r²SCAN or might become so, and the hybrid hasn't tested any other charge. The valence-band top is the perfect cell's highest level, moved by r²SCAN's step from its k-point to the true top, and the gap of 2.6 eV is HSE06's by our DFT code. These values leave out spin–orbit coupling, which narrows the ground state's gap by 0.22 eV.", "As the Fermi level rises through the gap, the defect's charge seems to go from +2 to 0. (+2/0) isn't settled: at a charge of +1, not every starting structure settled in the search for a distortion that traps its electron. Whatever that state's energy, the charges +2 and 0 cross 0.42 eV above the valence-band top and 2.20 eV below the conduction-band bottom. The charge of 0 may not be stable at all, since the state at a charge of +1 may lie lower. No negative state was found to be stable in the gap.", "Counting from the valence-band top, the study from r²SCAN+rVV10's energies, in the same gap, has (+2/0) unsettled at 0.36 eV.", "At a charge of +2, it has 4 S at 2.52 to 2.58 Å and 2 Ta at 2.97 Å, where Cu had 4 S at 2.31 to 2.34 Å and 2 Ta at 2.76 Å. At a charge of 0, it has 5 S at 2.73 to 3.30 Å, 1 Ta at 3.09 Å, 1 Tl at 3.28 Å and 1 Cu at 3.29 Å, where Cu had 4 S at 2.31 to 2.34 Å and 2 Ta at 2.76 Å (of which 1 Ta is now 3.53 Å away), and lies 1.6 Å off the site, and one S atom has moved 1.0 Å away from the defect's site.", "No run was made at a negative charge, since the search stops where PBEsol shows no level of the defect's own for more electrons, so such a state isn't ruled out. Not every starting structure settled in the search for a distortion that traps an electron at a charge of +2, so a lower state at a charge of +1 may have been missed."], "on_the_method": {"known_error": "This sort of defect wasn't checked systematically, but donors' levels deeper than 0.1 eV were 0.3 eV from measured ones on average, and anion vacancies' 0.5 eV."}}, "run_times": {"this_property": ["Our DFT code, r²SCAN single point (16 atoms, 30 k-points): 19 s on 4 vCPUs (AMD EPYC).", "Our DFT code, r²SCAN single point (16 atoms, 135 k-points): 12 s on 16 vCPUs (AMD EPYC).", "Our DFT code, r²SCAN single point with band energies, 2 runs (16 atoms, 30 k-points): 11 s (bands at 27 k-points) and 27 s (bands at 79 k-points) on 16 vCPUs (AMD EPYC).", "Our DFT code, HSE06 single point with band energies (16 atoms, 30 k-points, bands at 2 k-points): 3.1 min on 16 vCPUs (Intel Xeon).", "Our DFT code, r²SCAN single point with band energies (16 atoms, 48 k-points, bands at 4 k-points): 36 s on 4 vCPUs (Intel Xeon).", "Our DFT code, r²SCAN DFPT Γ-point phonons, permittivity and Born charges with their ground state (16 atoms, 48 k-points, further k-points of its own for the field's response): 2.4 min on 16 vCPUs (Intel Xeon).", "Our DFT code, r²SCAN DFPT Γ-point phonons with their ground state (16 atoms, 162 k-points): 4.1 min on 16 vCPUs (Intel Xeon).", "pydefect, finite-size charge corrections, 18 runs: 2 to 6 s each on 4 vCPUs, summing to 55 s.", "Its runs, timed or not, include those on the perfect crystal, and the semilocal search for the defect's structures."]}}